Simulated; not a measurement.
{"material": "amorphous SiO₂/largely crystalline HfO₂ with an oxide layer of Ge, at 10.9×10¹⁴ cations/cm²", "family": "thinner and thicker dipole layers between amorphous silica and largely crystalline hafnia", "design": {"dopant": "Ge", "codopant": null, "share": 50, "cations": 12}, "added_cations_1e14_per_cm2": {"Ge": 10.88}, "method": "Learned potentials made this structure. NEP89 quenched the two films, and PET-MAD relaxed them, and then, with every mass set to 25 u, melted the middle of the stack at 5000 K, held it at 3200 K for 4.5 ps, cooled it to 1400 K in 9 ps and then to 100 K, and relaxed it. r²SCAN at 500 eV (PAW, Γ point, dipole correction) then relaxed it for up to 12 steps, towards 0.12 eV/Å. Atoms tagged 0 stayed where the potentials put them, and those tagged 2 moved as one body. The undoped stacks' and crystalline oxides' values were calculated beforehand in the DFT code, with the same PAW files. A threshold shift is the vacuum step of a blank, which is the same stack with a layer of HfO₂, less this stack's. The blank's layer has as many cations as this one. What HSE06 adds to the blank is taken from a blank with eight. No cell was tested for whether bonds still join the silica to the hafnia.", "check_against_measurements": "At this dose the method failed its check. With La, Al and Y, mean shifts from the blank were 0.37 V off, where predicting no shift gives 0.29, though the three came out in the measured order. From the stack with no layer, which wasn't the check's zero, they were 0.20 V off. The measured values were interpolated or scaled from other doses, and the other elements and quantities are unchecked at this one. No measured shift was compared for Ge.", "limits": "There is no silicon channel, gate metal or fixed charge, and the layer was put at the interface by hand. The potentials have no explicit long-range electrostatics. PET-MAD's energies favour large dipoles more than r²SCAN's do, so it probably exaggerates differences between layers. The slab's free faces can set its gap. The melt's height is fixed by an assumed volume for each oxide, which the added thickness mostly repeats.", "note": "This is one small glass. Its step scatters from glass to glass by 0.6 to 1.2 V, depending on the layer, so only the mean of many is a prediction. A state's shares are as the DFT code divides it among the atoms, and another division would give other shares.", "zero_of_the_shifts": "The blank only adds HfO₂ to HfO₂, which should shift nothing, yet its vacuum step lies 0.41 ± 0.05 V from that of the stack with no layer, for an unknown cause. So the zero of these shifts is unsure by about that much, and those from the blank were mostly more negative than the measured ones. This layer's mean shift is negative from the blank and positive from the stack with no layer, so the calculation doesn't show which way it moves a threshold.", "threshold_shift_of_all_cells_V": {"mean": -0.323, "standard_error": 0.074, "cells": 127, "mean_from_the_stack_with_no_layer": 0.088}, "r2SCAN": {"vacuum_step_hafnia_less_silica_eV": -1.693, "slab_gap_eV": 4.053, "highest_filled_state_shares": {"O": 0.96, "Si": 0.0, "Hf": 0.04, "Ge": 0.0}, "lowest_empty_state_shares": {"O": 0.6, "Si": 0.02, "Hf": 0.06, "Ge": 0.32}, "threshold_shift_V": -0.1, "largest_force_left_eV_per_angstrom": 0.109, "dopants": {"Ge": {"effective_coordination_number": 3.98, "oxygen_bond_angstrom": 1.75, "share_of_its_oxygens_on_Si": 0.21, "share_of_its_oxygens_on_Hf": 0.38}}, "Si_O_Si_bridges": 44, "oxygens_on_one_Si": 8, "O_O_bonds": 0}, "structure_from_the_learned_potentials": {"cell_angstrom": [10.5, 10.5, 31.0], "elements": "O O O O O O Si Si Si O O O Si O Si Si Si Si O O O O O Si O O O Si O O Si O O O Si O O O Si O O Si O O O O O Si Si O Si O O O O O Si O O Si O Si O Si Si Si O O Si O O O O Hf Hf O Hf Hf O O Hf O O O Hf O O O O O O O Hf O Hf O O O O O Hf Hf O O O Hf Hf Hf O Hf O Hf O O O Hf O Hf O O O O O Hf O O O O O Hf O O Hf O Hf O O O Hf O O Hf Hf O Ge Ge O Ge O Ge Ge Ge Ge O O Ge O O O O O O O O Ge O O O O O O O O Ge O Ge O Ge O O", "tags": "110011000000110100011000011101011011011011000001000010111000010101010111122221121222212121222121212221222112111121121212212111122212111111112212111111111111111111111111111111111111", "positions_angstrom": [[3.868, 2.732, 16.519], [3.065, 5.667, 11.089], [2.245, 6.961, 6.211], [9.739, 0.756, 5.424], [1.431, 1.659, 11.638], [7.419, 10.318, 10.12], [4.377, 3.445, 6.992], [8.325, 4.834, 6.773], [2.793, 5.748, 7.139], [3.972, 4.904, 6.36], [1.731, 2.239, 9.062], [9.006, 8.667, 5.752], [4.76, 8.958, 11.501], [6.603, 8.705, 16.815], [6.05, 4.673, 9.0], [7.992, 0.695, 11.363], [5.438, 9.182, 6.828], [8.047, 7.608, 6.549], [8.058, 1.578, 7.195], [3.425, 3.194, 10.949], [6.206, 8.24, 11.639], [2.16, 9.079, 7.961], [0.265, 2.458, 7.001], [9.608, 6.411, 8.783], [4.755, 3.789, 8.552], [7.164, 4.212, 10.069], [7.039, 6.351, 13.253], [9.974, 9.137, 11.539], [3.973, 8.956, 6.153], [10.07, 7.582, 14.846], [6.451, 1.424, 7.073], [8.323, 2.18, 10.896], [8.785, 8.065, 11.982], [10.213, 9.863, 7.631], [10.425, 5.174, 11.463], [0.931, 4.118, 10.752], [1.187, 9.284, 5.554], [5.426, 5.975, 9.753], [3.457, 4.4, 12.068], [9.506, 5.06, 7.885], [2.559, 3.67, 13.275], [6.223, 4.937, 13.448], [5.422, 9.258, 8.472], [1.712, 4.614, 7.611], [3.032, 2.526, 6.878], [6.487, 8.022, 6.422], [5.645, 2.652, 6.36], [3.905, 6.516, 9.974], [9.346, 2.083, 6.335], [3.34, 6.514, 8.452], [2.411, 8.58, 6.426], [6.914, 4.845, 7.619], [4.271, 9.24, 12.985], [8.411, 7.38, 8.158], [0.166, 9.299, 10.081], [9.365, 0.072, 11.908], [1.875, 2.792, 10.567], [0.404, 7.352, 8.555], [8.251, 6.157, 5.836], [1.647, 2.975, 7.633], [6.047, 0.08, 6.269], [7.328, 7.888, 12.75], [5.942, 1.275, 8.606], [7.877, 3.634, 11.393], [10.173, 9.781, 6.01], [5.92, 10.426, 9.481], [8.738, 3.546, 5.851], [4.883, 10.379, 10.713], [0.667, 8.96, 8.575], [2.68, 0.701, 14.029], [3.84, 8.009, 10.579], [4.732, 5.028, 12.818], [3.154, 3.062, 19.324], [2.041, 4.423, 24.043], [9.038, 4.417, 24.05], [0.289, 0.282, 23.752], [0.294, 7.007, 25.145], [7.367, 8.166, 21.487], [6.018, 1.128, 15.138], [7.292, 5.532, 23.765], [0.15, 3.202, 21.321], [7.292, 0.283, 23.759], [5.544, 5.863, 25.576], [0.274, 3.004, 23.561], [3.79, 1.754, 25.145], [5.814, 6.988, 21.108], [2.039, 0.614, 25.562], [9.285, 8.695, 17.485], [5.538, 3.051, 25.529], [1.882, 7.148, 19.39], [2.049, 8.307, 25.508], [3.808, 8.256, 23.556], [0.286, 1.755, 25.144], [7.401, 9.253, 19.686], [3.799, 7.009, 25.144], [7.029, 4.564, 19.965], [9.045, 8.304, 25.522], [6.572, 1.603, 20.437], [2.045, 5.867, 25.568], [2.033, 3.054, 25.511], [5.545, 9.669, 24.04], [2.195, 10.496, 20.296], [9.041, 0.609, 25.569], [3.794, 0.283, 23.75], [5.549, 8.305, 25.519], [9.425, 0.298, 20.399], [5.623, 5.778, 19.348], [5.544, 4.418, 24.052], [2.358, 9.977, 18.371], [3.748, 3.342, 21.213], [2.001, 3.814, 21.961], [8.913, 5.414, 19.701], [5.536, 0.608, 25.567], [5.165, 0.047, 18.261], [7.354, 2.893, 17.297], [7.288, 1.755, 25.152], [4.018, 9.624, 15.755], [9.04, 9.668, 24.042], [9.962, 5.977, 18.095], [9.047, 5.861, 25.573], [3.798, 3.004, 23.563], [1.85, 9.493, 21.991], [3.796, 5.531, 23.76], [5.377, 0.077, 20.242], [3.8, 8.963, 20.382], [0.741, 1.438, 20.438], [9.088, 7.013, 20.983], [9.032, 3.052, 25.527], [7.286, 3.002, 23.566], [2.043, 9.673, 24.036], [9.042, 9.431, 21.932], [0.291, 5.53, 23.759], [3.705, 7.335, 21.526], [5.916, 9.575, 21.918], [0.397, 7.99, 21.507], [9.008, 4.388, 21.834], [1.386, 7.717, 16.9], [3.948, 5.464, 20.463], [5.815, 2.854, 16.082], [5.542, 3.888, 21.972], [0.288, 8.254, 23.559], [7.297, 7.009, 25.151], [7.362, 3.081, 21.43], [7.298, 8.253, 23.561], [0.806, 7.501, 13.586], [10.495, 8.552, 16.252], [7.408, 6.757, 18.712], [2.475, 8.276, 18.14], [6.13, 4.433, 14.97], [1.824, 2.032, 13.309], [8.829, 2.325, 17.98], [7.163, 0.182, 14.228], [3.441, 3.808, 17.799], [4.178, 7.813, 17.86], [10.152, 2.272, 16.823], [3.151, 9.538, 14.255], [2.102, 4.909, 17.507], [0.643, 6.026, 12.656], [3.791, 1.194, 20.923], [9.703, 6.102, 10.344], [4.994, 4.682, 17.827], [9.035, 1.814, 21.66], [8.753, 0.719, 18.614], [0.488, 4.944, 20.166], [1.087, 5.698, 18.667], [0.351, 2.154, 14.22], [1.893, 6.794, 21.962], [9.175, 4.351, 12.031], [7.201, 8.925, 14.018], [9.235, 3.313, 19.4], [6.949, 0.758, 12.595], [0.588, 10.15, 15.793], [8.625, 0.581, 15.078], [7.716, 8.408, 18.12], [0.328, 9.376, 20.018], [4.972, 9.264, 17.126], [0.726, 8.853, 12.506], [10.207, 1.146, 15.478], [6.859, 3.688, 12.63], [2.314, 7.979, 14.354]]}, "structure_after_r2SCAN": {"cell_angstrom": [10.5, 10.5, 31.0], "elements": "O O O O O O Si Si Si O O O Si O Si Si Si Si O O O O O Si O O O Si O O Si O O O Si O O O Si O O Si O O O O O Si Si O Si O O O O O Si O O Si O Si O Si Si Si O O Si O O O O Hf Hf O Hf Hf O O Hf O O O Hf O O O O O O O Hf O Hf O O O O O Hf Hf O O O Hf Hf Hf O Hf O Hf O O O Hf O Hf O O O O O Hf O O O O O Hf O O Hf O Hf O O O Hf O O Hf Hf O Ge Ge O Ge O Ge Ge Ge Ge O O Ge O O O O O O O O Ge O O O O O O O O Ge O Ge O Ge O O", "tags": "110011000000110100011000011101011011011011000001000010111000010101010111122221121222212121222121212221222112111121121212212111122212111111112212111111111111111111111111111111111111", "positions_angstrom": [[3.843, 2.416, 16.482], [3.075, 5.584, 11.078], [2.245, 6.961, 6.211], [9.739, 0.756, 5.424], [1.44, 1.559, 11.646], [7.43, 10.296, 10.092], [4.377, 3.445, 6.992], [8.325, 4.834, 6.773], [2.793, 5.748, 7.139], [3.972, 4.904, 6.36], [1.731, 2.239, 9.062], [9.006, 8.667, 5.752], [4.787, 8.908, 11.494], [6.547, 8.347, 16.872], [6.05, 4.673, 9.0], [8.006, 0.652, 11.347], [5.438, 9.182, 6.828], [8.047, 7.608, 6.549], [8.058, 1.578, 7.195], [3.418, 3.114, 10.966], [6.227, 8.176, 11.59], [2.16, 9.079, 7.961], [0.265, 2.458, 7.001], [9.608, 6.411, 8.783], [4.755, 3.789, 8.552], [7.163, 4.18, 10.055], [7.018, 6.26, 13.218], [9.974, 9.09, 11.532], [3.973, 8.956, 6.153], [10.033, 7.503, 14.771], [6.451, 1.424, 7.073], [8.337, 2.143, 10.892], [8.79, 8.001, 11.961], [10.213, 9.863, 7.631], [10.419, 5.117, 11.462], [0.915, 4.029, 10.796], [1.187, 9.284, 5.554], [5.427, 5.964, 9.762], [3.435, 4.316, 12.084], [9.506, 5.06, 7.885], [2.543, 3.554, 13.286], [6.209, 4.845, 13.446], [5.422, 9.258, 8.472], [1.712, 4.614, 7.611], [3.032, 2.526, 6.878], [6.487, 8.022, 6.422], [5.645, 2.652, 6.36], [3.895, 6.477, 9.981], [9.346, 2.083, 6.335], [3.34, 6.514, 8.452], [2.411, 8.58, 6.426], [6.914, 4.845, 7.619], [4.338, 9.173, 12.998], [8.411, 7.38, 8.158], [0.168, 9.296, 10.08], [9.365, 0.021, 11.916], [1.868, 2.717, 10.589], [0.404, 7.352, 8.555], [8.251, 6.157, 5.836], [1.647, 2.975, 7.633], [6.047, 0.08, 6.269], [7.326, 7.794, 12.714], [5.942, 1.275, 8.606], [7.87, 3.595, 11.376], [10.173, 9.781, 6.01], [5.923, 10.42, 9.479], [8.738, 3.546, 5.851], [4.897, 10.339, 10.719], [0.667, 8.96, 8.575], [2.689, 0.572, 14.061], [3.824, 7.96, 10.616], [4.7, 4.936, 12.856], [3.191, 2.682, 19.333], [1.968, 3.983, 24.106], [8.965, 3.976, 24.112], [0.216, -0.159, 23.814], [0.222, 6.566, 25.207], [7.308, 7.764, 21.544], [6.001, 0.998, 15.084], [7.219, 5.092, 23.827], [0.072, 2.758, 21.378], [7.219, -0.158, 23.821], [5.471, 5.422, 25.638], [0.201, 2.563, 23.623], [3.718, 1.313, 25.207], [5.738, 6.626, 21.126], [1.966, 0.173, 25.624], [9.248, 8.29, 17.518], [5.465, 2.611, 25.592], [1.774, 6.705, 19.324], [1.976, 7.866, 25.57], [3.735, 7.815, 23.619], [0.213, 1.314, 25.206], [7.439, 8.885, 19.758], [3.726, 6.568, 25.207], [6.917, 4.195, 20.029], [8.972, 7.863, 25.584], [6.498, 1.174, 20.507], [1.972, 5.426, 25.63], [1.96, 2.613, 25.573], [5.472, 9.228, 24.103], [2.07, 10.071, 20.331], [8.968, 0.168, 25.632], [3.721, -0.158, 23.812], [5.476, 7.864, 25.582], [9.287, -0.121, 20.413], [5.545, 5.419, 19.382], [5.471, 3.977, 24.115], [2.256, 9.544, 18.422], [3.676, 2.936, 21.251], [1.93, 3.376, 22.006], [8.819, 5.006, 19.767], [5.463, 0.168, 25.63], [5.095, -0.388, 18.374], [7.213, 2.551, 17.364], [7.216, 1.314, 25.214], [4.034, 9.424, 15.785], [8.967, 9.227, 24.105], [9.845, 5.52, 18.134], [8.974, 5.421, 25.636], [3.726, 2.564, 23.626], [1.758, 9.085, 22.049], [3.723, 5.09, 23.822], [5.255, -0.319, 20.34], [3.696, 8.547, 20.443], [0.633, 1.025, 20.454], [9.01, 6.587, 21.068], [8.959, 2.611, 25.59], [7.214, 2.561, 23.629], [1.97, 9.232, 24.099], [8.968, 9.02, 22.002], [0.218, 5.089, 23.821], [3.64, 6.936, 21.594], [5.834, 9.156, 21.979], [0.306, 7.586, 21.567], [8.933, 3.956, 21.894], [1.31, 7.416, 16.799], [3.898, 5.068, 20.523], [5.774, 2.694, 16.051], [5.467, 3.457, 22.035], [0.216, 7.814, 23.621], [7.224, 6.568, 25.214], [7.285, 2.67, 21.47], [7.225, 7.812, 23.624], [0.809, 7.434, 13.558], [10.438, 8.353, 16.255], [7.336, 6.407, 18.781], [2.369, 7.855, 18.105], [6.15, 4.295, 14.959], [1.828, 1.902, 13.329], [8.7, 1.969, 18.019], [7.151, 0.063, 14.182], [3.387, 3.438, 17.798], [4.083, 7.438, 17.824], [10.016, 2.077, 16.861], [3.199, 9.414, 14.263], [1.989, 4.456, 17.508], [0.667, 5.953, 12.643], [3.666, 0.787, 20.967], [9.737, 6.057, 10.332], [4.91, 4.369, 17.823], [8.952, 1.379, 21.708], [8.7, 0.342, 18.592], [0.403, 4.477, 20.184], [0.977, 5.235, 18.676], [0.37, 1.985, 14.276], [1.814, 6.391, 21.948], [9.147, 4.331, 12.032], [7.174, 8.81, 13.991], [9.048, 2.894, 19.498], [6.952, 0.684, 12.567], [0.53, 9.977, 15.902], [8.613, 0.397, 15.056], [7.676, 8.05, 18.164], [0.217, 8.961, 20.073], [4.908, 8.903, 17.164], [0.729, 8.795, 12.49], [10.179, 0.972, 15.509], [6.828, 3.612, 12.59], [2.336, 7.868, 14.303]]}, "run_times": ["melt and quench of 2 cells with the learned potential PET-MAD, 64 runs (180 atoms): 3,212 to 9,440 s each on 4 vCPUs (AMD EPYC, Intel Xeon).", "r²SCAN relaxation, 128 runs (180 atoms): 86 to 940 s each on 16 vCPUs (AMD EPYC, Intel Xeon).", "HSE06 single point, 4 runs (180 atoms): 495 to 1,134 s each on 16 vCPUs (AMD EPYC)."]}